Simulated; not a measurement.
{"formula": "C15H9Br3N2O2", "space_group": "P1", "property": "relaxed structure and formation energy", "method": {"name": "r²SCAN+rVV10", "program": "dft", "known_error": "On molecular and organic crystals with hydrogen in our tests, none with a Hubbard U, it put 14 formation energies 0.1 eV per atom below their measured enthalpies, and made volumes 5% too small, on average. Its competing phases and elements may have used any of our builds. Put on one zero, their energies agreed within 0.13 meV per atom in nine of ten, but about one magnetic run in fifty ended in another state."}, "notes": ["The hull is built from a list of measured and predicted phases of these elements, in the same method. Most of those were relaxed by a learned potential and then loosely by DFT, which in a few left the potential's cell as it was.", "The formation energy leaves out zero-point energy, which matters with so much hydrogen.", "The cohesive energy is relative to free atoms, and not to free molecules.", "An organic compound can lie far above the hull and still keep, since its bonds change only over high barriers.", "The groups are judged by their atoms' distances, and leave out bonds to metals.", "A label such as C1 counts that element's sites, in the structure's order.", "The formation energy is relative to graphite, H₂ molecules, O₂ molecules, N₂ molecules and solid Br₂.", "Our list of phases has no other structure of this formula, so none was compared.", "In a crystal of molecules, the gap in r²SCAN+rVV10 was typically 35 to 45% narrower than by G₀W₀ in our tests."], "structure": {"cell": {"a": 8.948, "b": 9.555, "c": 10.557, "alpha": 72.32, "beta": 73.32, "gamma": 63.63}, "sites": [["C", "1a", 0, 0, 0], ["C", "1a", 0.0007, 0.738, 0.0318], ["C", "1a", 0.0202, 0.42, 0.3601], ["C", "1a", 0.0206, 0.0589, 0.342], ["C", "1a", 0.0489, 0.3822, 0.8332], ["C", "1a", 0.0554, 0.6535, 0.3644], ["C", "1a", 0.0833, 0.8827, 0.3652], ["C", "1a", 0.1746, 0.937, 0.9795], ["C", "1a", 0.1783, 0.6717, 0.012], ["C", "1a", 0.1862, 0.324, 0.3819], ["C", "1a", 0.221, 0.5561, 0.3895], ["C", "1a", 0.2647, 0.7729, 0.9836], ["C", "1a", 0.2863, 0.3914, 0.3974], ["C", "1a", 0.2904, 0.8886, 0.5684], ["C", "1a", 0.3218, 0.627, 0.4124], ["C", "1a", 0.3277, 0.8663, 0.4368], ["C", "1a", 0.3862, 0.9409, 0.6108], ["C", "1a", 0.429, 0.4489, 0.9928], ["C", "1a", 0.4479, 0.7082, 0.9491], ["C", "1a", 0.4595, 0.9021, 0.3462], ["C", "1a", 0.5215, 0.9691, 0.5202], ["C", "1a", 0.5234, 0.2735, 0.0078], ["C", "1a", 0.562, 0.9528, 0.3851], ["C", "1a", 0.7018, 0.4757, 0.915], ["C", "1a", 0.7749, 0.464, 0.7811], ["C", "1a", 0.8053, 0.4357, 0.0078], ["C", "1a", 0.9139, 0.9002, 0.0244], ["C", "1a", 0.9487, 0.4172, 0.74], ["C", "1a", 0.9546, 0.5828, 0.3513], ["C", "1a", 0.982, 0.3886, 0.9701], ["H", "1a", 0.0081, 0.0963, 0.4339], ["H", "1a", 0.1086, 0.1023, 0.2624], ["H", "1a", 0.1573, 0.4046, 0.0391], ["H", "1a", 0.2358, 0.1967, 0.3872], ["H", "1a", 0.245, 0.0117, 0.9582], ["H", "1a", 0.3585, 0.9571, 0.7133], ["H", "1a", 0.4142, 0.3201, 0.417], ["H", "1a", 0.4343, 0.2163, 0.0343], ["H", "1a", 0.5982, 0.2277, 0.0882], ["H", "1a", 0.6102, 0.2424, 0.9146], ["H", "1a", 0.8034, 0.9243, 0.323], ["H", "1a", 0.7771, 0.9501, 0.0398], ["H", "1a", 0.8266, 0.6566, 0.3327], ["H", "1a", 0.8976, 0.1129, 0.3115], ["H", "1a", 0.9291, 0.1267, 0.9962], ["H", "1a", 0.9329, 0.6611, 0.053], ["H", "1a", 0.9416, 0.3673, 0.3481], ["H", "1a", 1.0062, 0.4072, 0.6362], ["O", "1a", 0.0756, 0.3471, 0.0638], ["O", "1a", 0.4635, 0.5551, 0.4411], ["O", "1a", 0.5375, 0.7841, 0.9154], ["O", "1a", 0.6859, 0.9866, 0.2941], ["N", "1a", 0.241, 0.7943, 0.4001], ["N", "1a", 0.2643, 0.5093, 0.0188], ["N", "1a", 0.5218, 0.5418, 0.9545], ["N", "1a", 0.9917, 0.8172, 0.3499], ["Br", "1a", 0.1086, 0.8435, 0.69], ["Br", "1a", 0.2854, 0.3156, 0.7715], ["Br", "1a", 0.5011, 0.8785, 0.1672], ["Br", "1a", 0.6392, 0.5083, 0.6546], ["Br", "1a", 0.6564, 0.0328, 0.581], ["Br", "1a", 0.7024, 0.4466, 0.1893]], "relaxed_in": "r²SCAN+rVV10", "before_relaxation": {"source": "a measured one from the Crystallography Open Database", "space_group": "P1", "cell": {"a": 8.989, "b": 9.654, "c": 10.655, "alpha": 72.35, "beta": 73.5, "gamma": 63.79}, "sites": [["C", "1a", 0, 0, 0], ["C", "1a", 0.0004, 0.7396, 0.0314], ["C", "1a", 0.0152, 0.4288, 0.3649], ["C", "1a", 0.0187, 0.063, 0.3426], ["C", "1a", 0.0444, 0.3849, 0.8362], ["C", "1a", 0.0526, 0.6604, 0.3668], ["C", "1a", 0.0803, 0.8883, 0.3665], ["C", "1a", 0.1734, 0.9387, 0.98], ["C", "1a", 0.1749, 0.6768, 0.0121], ["C", "1a", 0.1805, 0.335, 0.3862], ["C", "1a", 0.2184, 0.5634, 0.3933], ["C", "1a", 0.263, 0.775, 0.9831], ["C", "1a", 0.2793, 0.4002, 0.4018], ["C", "1a", 0.2885, 0.892, 0.5685], ["C", "1a", 0.318, 0.6342, 0.4139], ["C", "1a", 0.3248, 0.8717, 0.4385], ["C", "1a", 0.384, 0.9458, 0.609], ["C", "1a", 0.4263, 0.4549, 0.9954], ["C", "1a", 0.4448, 0.7116, 0.9519], ["C", "1a", 0.4558, 0.9092, 0.3484], ["C", "1a", 0.5177, 0.9756, 0.521], ["C", "1a", 0.5194, 0.2799, 0.0093], ["C", "1a", 0.5556, 0.9579, 0.3858], ["C", "1a", 0.7002, 0.481, 0.918], ["C", "1a", 0.7712, 0.4701, 0.7854], ["C", "1a", 0.8023, 0.4411, 0.0091], ["C", "1a", 0.9134, 0.9014, 0.0238], ["C", "1a", 0.9424, 0.4229, 0.7439], ["C", "1a", 0.9528, 0.5892, 0.3547], ["C", "1a", 0.9774, 0.3909, 0.9716], ["H", "1a", 0.0085, 0.0941, 0.4251], ["H", "1a", 0.0986, 0.0991, 0.2719], ["H", "1a", 0.1388, 0.3965, 0.0387], ["H", "1a", 0.2243, 0.2248, 0.3898], ["H", "1a", 0.2319, 0.0053, 0.9642], ["H", "1a", 0.3572, 0.9622, 0.6977], ["H", "1a", 0.3903, 0.3347, 0.4186], ["H", "1a", 0.4385, 0.2296, 0.0336], ["H", "1a", 0.588, 0.2391, 0.0793], ["H", "1a", 0.5926, 0.2565, 0.9242], ["H", "1a", 0.7688, 0.9455, 0.3277], ["H", "1a", 0.7939, 0.9457, 0.0348], ["H", "1a", 0.8408, 0.6523, 0.3393], ["H", "1a", 0.9083, 0.111, 0.3152], ["H", "1a", 0.9386, 0.1097, 0.9977], ["H", "1a", 0.9411, 0.6731, 0.0496], ["H", "1a", 0.946, 0.3815, 0.3575], ["H", "1a", 0.9907, 0.4163, 0.6531], ["O", "1a", 0.0719, 0.3487, 0.0653], ["O", "1a", 0.4588, 0.5642, 0.4425], ["O", "1a", 0.534, 0.7865, 0.9183], ["O", "1a", 0.6788, 0.9952, 0.2963], ["N", "1a", 0.2377, 0.7994, 0.4025], ["N", "1a", 0.2631, 0.5127, 0.0198], ["N", "1a", 0.5192, 0.5468, 0.9577], ["N", "1a", 0.9884, 0.8242, 0.352], ["Br", "1a", 0.109, 0.8475, 0.6894], ["Br", "1a", 0.2788, 0.3187, 0.7757], ["Br", "1a", 0.4974, 0.8844, 0.1709], ["Br", "1a", 0.634, 0.5161, 0.6596], ["Br", "1a", 0.6493, 0.0416, 0.5801], ["Br", "1a", 0.7016, 0.4522, 0.1892]]}}, "values": {"formation_energy_eV_per_atom": -0.093, "energy_above_hull_meV_per_atom": 297, "cohesive_energy_eV_per_atom": 5.14, "band_gap_eV": 3.2, "gap_is_direct": false, "least_direct_gap_eV": 3.23, "density_g_per_cm3": 2.14, "volume_Å3_per_atom": 12.23, "magnetic_order": "none", "covalent_groups_of_non_metals_per_formula_unit": {"C15H9Br3N2O2": 1}, "dimensions_of_bonding": 0, "is_polar": true, "nearest_neighbours_Å": {"H–O": 1.03, "C–H": 1.08, "C–O": 1.22, "C–N": 1.3, "C–C": 1.38, "C–Br": 1.88}, "neighbours": {"C1, C2, C3, C8, C10, C13, C17, C27, C28 and C29": "1 H at 1.08 Å and 2 C at 1.38 to 1.40 Å (C–C–C 119 to 121°)", "C4 and C22": "3 H at 1.09 to 1.10 Å and 1 C at 1.48 Å", "C5, C14, C20, C21, C25 and C26": "2 C at 1.39 to 1.41 Å (120 to 123° apart) and 1 Br at 1.88 to 1.89 Å", "C6, C9, C16 and C24": "1 N at 1.38 to 1.43 Å and 2 C at 1.39 to 1.41 Å", "C7 and C18": "2 N at 1.30 to 1.37 Å and 1 C at 1.48 Å", "C11 and C12": "3 C at 1.40 to 1.45 Å", "C15 and C19": "1 O at 1.22 Å, 1 N at 1.41 Å and 1 C at 1.45 Å", "C23 and C30": "1 O at 1.33 Å and 2 C at 1.41 Å", "H1, H2, H4, H5, H6, H7, H8, H9, H10, H12, H13, H14, H15, H16, H17 and H18": "1 C at 1.08 to 1.10 Å", "H3 and H11": "1 O at 1.03 Å, facing 1 N at 1.59 to 1.60 Å (O–H···N 171 to 172°)", "O1 and O4": "1 H at 1.03 Å and 1 C at 1.33 Å", "O2 and O3": "1 C at 1.22 Å", "N1 and N3": "3 C at 1.37 to 1.43 Å", "N2 and N4": "2 C at 1.30 to 1.38 Å (120° apart)", "Br1, Br2, Br3, Br4, Br5 and Br6": "1 C at 1.88 to 1.89 Å"}, "lowest_mixture_of_other_formulas": [{"formula": "C", "share_of_atoms": 0.457}, {"formula": "NH4Br", "space_group": "P-43m", "share_of_atoms": 0.323, "formation_energy_eV_per_atom": -0.6, "structure_is_from": "the Materials Project"}, {"formula": "NH4Br3", "space_group": "Pnma", "share_of_atoms": 0.086, "formation_energy_eV_per_atom": -0.467, "structure_is_by_analogy": true}, {"formula": "CO2", "space_group": "Pa-3", "share_of_atoms": 0.081, "formation_energy_eV_per_atom": -1.384, "structure_is_from": "the Materials Project"}, {"formula": "(H3O)Br", "space_group": "R3m", "share_of_atoms": 0.054, "formation_energy_eV_per_atom": -0.827, "structure_is_from": "the Materials Project"}], "energy_above_that_mixture_meV_per_atom": 297}, "measured": ["Measured at 93 K: a = 8.989 Å, b = 9.654 Å, c = 10.655 Å, α = 72.35°, β = 73.50° and γ = 63.79° (Diener et al., Journal of the American Chemical Society, 2015; COD 4124596). The relaxed volume is 2.6% smaller. In the measured cell, the relaxed fractional coordinates put every atom but H within 0.07 Å of its measured place, and every H within 0.26 Å. A measured place of H is often rough, above all where it was found with X-rays, which hardly see H and put it too near the atom that it is bonded to."], "notes_on_the_results": {"notes": ["DFT reaches this structure both by itself and after a learned potential has taken the relaxation's first steps. No distortion of lower symmetry was looked for, except any that an order of spins or orbitals brings, so the crystal may be unstable against one.", "The strongest bonds, judged by their lengths, form separate C₁₅H₉O₂N₂Br₃ groups, and the shortest contact between those is H–N at 1.59 Å. Between atoms other than H it is O–N at 2.62 Å.", "No moments survive from a start with parallel spins.", "The band gap is indirect, from the zone-boundary point k = (0.5, 0, 0.5) to the zone-boundary point k = (0, 0, 0.5). The least direct gap lies at the zone-boundary point k = (0.5, 0, 0.5). Here k is in the reciprocal axes of the conventional cell."]}, "run_times": {"relaxation_and_ground_state": ["The learned potential PET-MAD, first guess at the structure, which DFT may not use (62 atoms): 56 s on 4 vCPUs (AMD EPYC).", "r²SCAN+rVV10 single point, 2 runs (62 atoms, 12 k-points, spin-polarised): 17 to 22 s each on 16 vCPUs (AMD EPYC).", "r²SCAN+rVV10 relaxation, 3 runs (62 atoms): from 24 s (12 k-points, 10 steps) to 1.9 min (12 k-points, 13 steps) on 16 vCPUs, summing to 3.0 min.", "r²SCAN+rVV10 single point with band energies, 3 runs (62 atoms, 18 k-points): from 25 s (bands at 15 k-points) to 73 s (bands at 70 k-points) on 16 vCPUs, summing to 2.1 min.", "Together these used 96 vCPU-minutes."]}}